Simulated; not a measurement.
{"formula": "C24H24MnN6O4", "space_group": "P-1", "property": "altermagnetism and spin splitting", "method": {"name": "r²SCAN+rVV10", "program": "dft", "known_error": "Its classing of a given order agreed with a second analysis for all 137 antiferromagnets in our tests, so it is as sure as the calculated order and structure."}, "notes": ["These values belong to the calculated collinear order, which may well not be the real one, and another order would have others.", "The remaining notes are on the crystal's structure and ground state.", "Without a U, the gap in r²SCAN+rVV10 of a compound with moments on an open d shell can be several times too narrow.", "r²SCAN+rVV10 can choose the wrong magnetic order, or give one to a crystal that really has none."], "caution": "The crystal's structure or ground state is in some doubt; see the notes after the results.", "structure": {"cell": {"a": 5.023, "b": 9.299, "c": 11.549, "alpha": 93.69, "beta": 93.23, "gamma": 104.06}, "sites": [["N", "2i", 0.1133, 0.0847, 0.8282], ["N", "2i", 0.1126, 0.197, 0.6688], ["N", "2i", 0.3138, 0.1232, 0.6601], ["H", "2i", -0.0664, 0.2035, 0.5036], ["H", "2i", 0.0197, 0.4335, 0.3357], ["H", "2i", 0.1142, 0.6637, 0.3909], ["H", "2i", 0.1715, 0.7814, 0.2047], ["H", "2i", 0.1441, 0.5927, 0.0986], ["H", "2i", 0.2137, 0.3432, 0.1341], ["H", "2i", 0.1954, 0.4985, 0.7612], ["H", "2i", 0.2812, 0.6864, 0.7333], ["H", "2i", 0.2986, 0.1986, 0.2912], ["H", "2i", 0.1864, 0.1242, 0.4221], ["H", "2i", 0.443, 0.989, 0.7835], ["H", "2i", 0.4709, 0.8506, 0.6077], ["Mn", "1a", 0, 0, 0], ["C", "2i", -0.0048, 0.1729, 0.7689], ["C", "2i", 0.0383, 0.2824, 0.5754], ["C", "2i", 0.1953, 0.5746, 0.6929], ["C", "2i", 0.2822, 0.3938, 0.5367], ["C", "2i", 0.3033, 0.5526, 0.0574], ["C", "2i", 0.3061, 0.057, 0.7583], ["C", "2i", 0.3394, 0.4128, 0.0761], ["C", "2i", 0.3548, 0.5377, 0.5934], ["C", "2i", 0.3538, 0.1993, 0.3843], ["C", "2i", 0.4203, 0.7906, 0.9582], ["C", "2i", 0.4261, 0.3542, 0.4439], ["C", "2i", 0.4633, 0.6411, 0.9814], ["O", "2i", 0.1943, 0.8166, 0.9824], ["O", "2i", 0.3884, 0.1204, 0.0868]], "relaxed_in": "r²SCAN+rVV10", "starting_structure": "a measured one from the Crystallography Open Database"}, "values": {"is_altermagnet": false, "largest_spin_moment_within_a_sphere_μB": 4.2}, "ground_state": {"method": "r²SCAN+rVV10", "program": "dft", "energy_above_hull_meV_per_atom": 184, "magnetic_order": "antiferromagnetic"}, "notes_on_the_results": {"notes": ["In the calculated order, spins are opposed in all of the Mn–Mn pairs at 5.02 Å. The real crystal's pattern can be another.", "It isn't an altermagnet, since a translation takes one spin's atoms to the other's, which makes the two spins' bands the same at every k-point. None of the orders that were searched is one.", "The remaining notes are on the crystal's structure and ground state.", "Its volume ends 6% smaller than in the measured structure from which it began."]}}